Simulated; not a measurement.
{"formula": "GaAl3N4", "space_group": "P-43m", "property": "point defect", "of": {"defect": "Ga on Al's site"}, "method": {"name": "HSE06 supercell at one k-point, with the atoms held where r²SCAN left them after a search in PBEsol, and corrected for its size", "program": "VASP 6.6.1, with our DFT code for the band gap and the permittivities, and pydefect 0.10.1 for the correction", "known_error": "This sort of defect wasn't checked systematically, but donors' levels deeper than 0.1 eV were 0.3 eV from measured ones on average, and anion vacancies' 0.5 eV."}, "notes": ["Charges from +2 to −2 were calculated, in a supercell of 72 atoms whose images lie 9.8 Å apart. There, at one mean-value k-point, away from Γ, VASP relaxed twelve defect structures with PBEsol, and then, with r²SCAN, the best at each charge that the defect held. A relaxation stops, often at its first step in the second functional, once it is predicted to gain under 4 meV more in the first or 8 meV in the second, and that gain is counted. One that runs out of steps may have up to 50 meV left. The size correction (after Kumagai and Oba) uses a static permittivity of 8.4.", "VASP then ran HSE06 on one of the defect's structures and on the perfect cell, with the atoms held. Those are the states that were stable in r²SCAN or might become so, and the hybrid hasn't tested any other charge. The valence-band top is the perfect cell's highest level, moved by r²SCAN's step from its k-point to the true top, and the gap of 4.6 eV is HSE06's by our DFT code.", "An electron that might trap itself beside it wasn't sought. Only the nearest neighbours are listed, so longer bonds may be left out.", "The remaining notes are on the crystal's structure and ground state.", "The gap in r²SCAN is typically 20 to 30% too narrow, by our tests."], "caution": "Some of these results are doubtful; see the notes after them.", "structure": {"cell": {"a": 4.401}, "sites": [["Ga", "1a", 0, 0, 0], ["Al", "3c", 0, 0.5, 0.5], ["N", "4e", 0.2555, 0.2555, 0.2555]], "relaxed_in": "r²SCAN", "starting_structure": "a calculated one from the Open Quantum Materials Database"}, "values": {"host_band_gap_eV": 4.63, "stable_charges": [0], "transition_levels": []}, "ground_state": {"method": "r²SCAN", "program": "our DFT code", "energy_above_hull_meV_per_atom": 20, "magnetic_order": "none"}, "notes_on_the_results": {"notes": ["The defect is neutral at every Fermi level, with no level found in the gap. No positive state was found to be stable in the gap. No negative state was found to be stable in the gap.", "Counting from the valence-band top, the study from r²SCAN's energies, in the same gap, has no level in the gap.", "At a charge of 0, it has 4 N at 1.94 Å, where Al had 4 N at 1.89 Å.", "HSE06 often makes so wide a gap too narrow, by a few tenths of an eV or, in the widest, by over 2 eV, so levels may lie further from one edge or both than is given, and one just inside the true gap may be missed.", "The remaining notes are on the crystal's structure and ground state.", "Another structure of this formula, one from Alexandria in space group Pmn2_1, lies 18 meV per atom below the crystal."]}, "run_times": {"this_property": ["Our DFT code, r²SCAN single point (8 atoms, 5×5×5 k-mesh): 5 s on 4 vCPUs (AMD EPYC).", "Our DFT code, HSE06 single point with band energies (8 atoms, 54 k-points, bands at 1 k-point): 8 s on 16 vCPUs (AMD EPYC).", "Our DFT code, r²SCAN single point with band energies (8 atoms, 256 k-points, bands at 4 k-points): 6 s on 4 vCPUs (AMD EPYC).", "Our DFT code, r²SCAN DFPT Γ-point phonons, permittivity and Born charges with their ground state (8 atoms, 5×5×5 k-mesh, further k-points of its own for the field's response): 20 s on 4 vCPUs (AMD EPYC).", "pydefect, finite-size charge corrections, 14 runs: 2 to 5 s each on 4 vCPUs (Intel Xeon), summing to 44 s.", "Its runs, timed or not, include those on the perfect crystal, and the semilocal search for the defect's structures."]}}